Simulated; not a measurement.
{"fragment": "CHNH", "formula": "CH2N", "face": "RuAl(100)", "about": "Part of a network of reactions for the thermal atomic layer deposition of RuAl on itself. The slab was cut from the crystal at rev-vdW-DF2's lattice (a = 2.993 Å), and is 8.8 Å thick, with its lowest 57% of atoms held and Al outermost. In rev-vdW-DF2 it had the lowest surface energy of 8 endings of 5 low-index faces that aren't polar, each in its smallest cell, at chemical potentials midway between those of the film's equilibria with its two neighbouring solids. In rev-vdW-DF2's tests of this slab with Cl, CO and an adatom, a finer k-mesh than the energies' moved an energy of adsorption by up to 0.02 eV (0.9%), a wider cell (where the site was the same) by 0.02 eV (0.9%), and more held layers by 0.02 eV (1.2%), where the percentages are of those energies' mean size.", "method": "Plane-wave PAW DFT. rev-vdW-DF2 made the structures and vibrations, from starts that learned potentials proposed, and r²SCAN+rVV10, optB88-vdW and RPBE are single points on those structures. optB88-vdW is close kin to rev-vdW-DF2, so their agreement shows little, and RPBE has no dispersion, so it binds large fragments too weakly. A star marks what is adsorbed. Each fragment is alone in its cell on a clean face, where a film that grows is crowded and rough. Energies are electronic, with no zero-point energy unless they say so. The slab is Al48Ru36, with its lowest 48 atoms held, in a cell of 1.07 nm² by 25 Å, with a dipole correction. Its k-mesh is 2×2 shifted for structures and 3×3 for energies, which are extrapolated from a Gaussian smearing of 0.2 eV. Each energy had a search for lower electronic states. rev-vdW-DF2's also tested for a magnet, and the other methods have spin only where it found one. Free molecules and solids were relaxed in rev-vdW-DF2 too, in cells and meshes of their own, and each method has one cutoff for them and the slab. Atoms count as bonded within 1.22 times the sum of their covalent radii plus 0.1 Å, and hollows of different stacking aren't told apart. Wavenumbers are with the slab held still, so by the reduced mass the stretch of a bond to one of its atoms is too low, by up to about half where that atom is much the lighter.", "search": "The learned potential PET-MAD relaxed 40 starts, which were made by docking it at random sites. It then tried 16 changes to the lowest. Another learned potential relaxed 96 more starts. DFT relaxed 3 of the proposed structures.", "known_errors": ["Against 9 binding energies of H, O and small molecules on Ru, Rh and Ir, derived from measurements, the mean absolute error was 0.33 eV (29% of the mean size) in rev-vdW-DF2, 0.49 (43%) in r²SCAN+rVV10, 0.33 (29%) in optB88-vdW and 0.29 (25%) in RPBE. In rev-vdW-DF2, all of them were too strong. RPBE's error is mostly that of NH₃ and two alkanes, which it binds too weakly or not at all. In rev-vdW-DF2, 7 differences between them of over 0.2 eV (0.61 on average) were 25% off, and 100% had the right sign. So rev-vdW-DF2 missed our pass mark (0.2 eV and 25%, with differences under 50% off and 85% right in sign). Trends between faces are barely tested. No measured case had a halogen, a precursor or a large ligand, or was on Mo or a compound.", "A random 75 early fragments were searched again, about three times as hard and from another seed. In rev-vdW-DF2 that found a state over 0.1 eV lower (3% of a mean formation energy) in 6 of them, by at most 0.8 eV. The larger ones among them had had about 50 to 65 starts on PET-MAD, where later ones have 112."], "formation_energy_eV": {"reaction": "CH4(g) + NH3(g) → CHNH* + 2.5 H2(g)", "rev-vdW-DF2": 1.13, "r²SCAN+rVV10": 1.48, "optB88-vdW": 1.0, "RPBE": 1.62, "range": "0.62 eV, 47% of their mean size (0.48 eV without RPBE)", "signs": "agree"}, "in_rev-vdW-DF2": {"bonded": "C to 1 Al; N to 1 Al", "bonds_to_the_slab_Å": {"C1–Al(s)": [2.05], "N3–Al(s)": [2.0]}, "own_bonds_Å": {"C1–H2": 1.11, "C1–N3": 1.31, "N3–H4": 1.03}, "bader_charge_e": -1.01, "bader_charges_e": {"C1": 0.02, "H2": 0.0, "N3": -1.38, "H4": 0.34}, "work_function_eV": {"clean": 3.36, "with_it": 3.12}, "largest_move_of_a_slab_atom_Å": 0.2, "poses_and_their_eV_above_it_on_the_structures_mesh": [["C to 1 Al; N to 1 Al", 0.0], ["C to 2 Al and 1 Ru; N to 2 Al", 0.14], ["C to 2 Al; N to 2 Al", 0.26]], "structure_Å": "C1 0.00 0.00 2.06; H2 0.25 0.37 3.07; N3 -0.73 -1.09 2.02; H4 -1.01 -1.51 2.91; Al(s) 0.48 0.72 0.20; Al(s) -1.14 -1.71 0.16"}, "run_times": ["a search for a fragment's poses with the learned potential PET-MAD (88 atoms): 147 s on 16 vCPUs (AMD EPYC).", "relaxations with a learned potential, and not DFT (88 atoms): 4 s on one shared H100.", "rev-vdW-DF2 relaxation of a slab, 4 runs (84 to 88 atoms): 28 to 95 s each on 16 vCPUs (AMD EPYC).", "rev-vdW-DF2 single point on a slab, with a search for lower electronic states, 3 runs (84 to 88 atoms): 19 to 606 s each on 16 vCPUs (AMD EPYC, Intel Xeon).", "r²SCAN+rVV10 single point on a slab, with a search for lower electronic states, 2 runs (84 to 88 atoms): 89 to 177 s each on 16 vCPUs (AMD EPYC).", "optB88-vdW single point on a slab, with a search for lower electronic states, 2 runs (84 to 88 atoms): 42 to 60 s each on 16 vCPUs (AMD EPYC).", "RPBE single point on a slab, with a search for lower electronic states, 2 runs (84 to 88 atoms): 21 to 46 s each on 16 vCPUs (AMD EPYC).", "rev-vdW-DF2 force constants of an adsorbate by finite differences in the DFT code (88 atoms): 439 s on 16 vCPUs (AMD EPYC)."]}